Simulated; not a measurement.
{"formula": "Y3Mg3RhCuZn", "space_group": "P-6", "property": "surface energy and work function", "of": {"face": "(1 0 -1 0)", "terminations": ["half a plane of Mg, with Zn at 0.61 Å beneath it as cut", "half a plane of Mg, with MgCu at 1.55 Å beneath it as cut"]}, "method": {"name": "r²SCAN on a slab", "program": "dft", "known_error": "In our r²SCAN tests, work functions were 0.2 eV too low on average and up to 0.7 (37 faces of 16 crystals), and five elements' mean surface energies within 21% of measurement; compounds' are untested."}, "notes": ["The surface stress is rough: in our test on one face of a metal, it went from 0.8 to 1.9 N/m with the mesh and the thickness.", "The cut leaves half of one plane on each side, and a face that ends in a whole plane can have very different values.", "The cut breaks 16.9 Y–Mg (3.26 to 3.40 Å), 6.7 Y–Zn (3.11 Å), 5.1 Mg–Zn (2.90 Å), 3.4 Mg–Cu (2.68 Å), 3.4 Mg–Mg (3.17 Å), 3.4 Y–Cu (3.13 Å) and 1.7 Mg–Rh (2.95 Å) bonds per nm², for the two new faces together.", "The slab's two sides differ, so its energy and stress are their means, and any pair of numbers is in the order of the terminations.", "The slab is bare and stoichiometric. A learned potential (PET-OMat) chose its cut and starting positions, from which r²SCAN relaxed it, with its middle held. A reconstruction may have been missed, and no other thickness was tried."], "values": {"mean_surface_energy_J_per_m2": 1.1, "work_function_eV": [3.64, 3.35], "mean_tensile_surface_stress_averaged_over_directions_N_per_m": 0.5, "outer_atoms_move_out_from_slab_middle_A": [{"Mg": -0.04}, {"Mg": -0.01}]}, "structure": {"cell": {"a": 7.565, "c": 3.919}, "sites": [["Y", "3j", 0.3125, 0.0701, 0], ["Mg", "3k", 0.0887, 0.6617, 0.5], ["Rh", "1b", 0, 0, 0.5], ["Cu", "1c", "1/3", "2/3", 0], ["Zn", "1f", "2/3", "1/3", 0.5]], "relaxed_in": "r²SCAN", "starting_structure": "a calculated one from the Open Quantum Materials Database", "slab": {"atoms": 36, "thickness_A": 13.1, "surface_cell": {"a": 3.92, "b": 15.13, "gamma": 90.0}}}, "ground_state": {"method": "r²SCAN", "program": "dft", "energy_above_hull_meV_per_atom": 0, "magnetic_order": "none"}, "notes_on_the_results": {"notes": ["Another cut of this face gives 1.1 J/m², as the mean of its two sides."]}, "run_times": {"this_property": ["The learned potential PET-OMat, first guess at the structure, which DFT may not use (9 atoms): 8 s on 4 vCPUs (Intel Xeon).", "The learned potential PET-OMat, screening and relaxations of candidate slabs, 3 runs (at most 112 atoms): from 26 s (1 face) to 5.3 min (12 faces) on 16 vCPUs, summing to 6.8 min.", "r²SCAN relaxation in a fixed cell, 5 runs (cell with vacuum): from 20 s (27 atoms, 25 k-points, 5 steps) to 60 s (18 atoms, 50 k-points, 4 steps) on 16 vCPUs, summing to 3.8 min.", "r²SCAN single point, 9 runs: from 10 s (9 atoms, 1,088 k-points) to 98 s (27 atoms, 70 k-points, cell with vacuum) on 16 vCPUs, summing to 6.8 min.", "Together these used 4.6 vCPU-hours.", "These runs were for 5 cuts of its faces together."]}}